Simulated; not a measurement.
{"formula": "C10H4O9Sr2", "space_group": "C2/c", "property": "refractive index and optical absorption", "method": {"name": "r²SCAN+rVV10 by independent particles, moved to HSE06's gap, without excitons, local fields, phonons or spin–orbit coupling", "program": "dft", "known_error": "In our tests on 54 crystals with direct gaps over 1.2 eV, it missed the refractive index measured below the gap by 3% on average, while Abbe numbers were about a quarter too high, and absorption near the edge was often only half the measured."}, "notes": ["Local fields, which are strong in a molecule or a molecular ion, would lower the index most along its bonds, and can halve the birefringence, though they hardly changed a carbonate's.", "Coordinates of k are in the reciprocal axes of the conventional cell.", "The remaining notes are on the crystal's structure and ground state.", "The gap in r²SCAN+rVV10 is typically 20 to 30% too narrow, by our tests."], "values": {"refractive_index_at_long_wavelengths": 1.8, "electronic_permittivity": 3.22, "refractive_index_at_589_nm": 1.84, "refractive_index_at_589_nm_by_polarisation": {"nearly perpendicular to the ab plane": 1.64, "at 6° from a": 1.92, "along b": 1.94}, "birefringence_at_long_wavelengths": 0.257, "birefringence_at_589_nm": 0.298, "abbe_number": 24, "onset_of_direct_absorption_at_1_per_μm_eV": 4.2, "onset_above_band_gap_eV": 0.0, "onset_of_direct_absorption_at_10_per_μm_eV": 4.46, "direct_absorption_at_589_nm_per_μm": 0, "efficiency_of_an_ideal_solar_cell_0.5_μm_thick_by_direct_absorption_percent": 0.0}, "structure": {"cell": {"a": 8.129, "b": 17.198, "c": 7.614, "beta": 98.36}, "sites": [["Sr", "4e", 0, 0.1682, 0.25], ["Sr", "4e", 0, 0.7785, 0.25], ["H", "8f", 0.0597, 0.0229, 0.8366], ["H", "8f", 0.2245, 0.0254, 0.584], ["C", "8f", 0.0532, 0.423, 0.4778], ["C", "8f", 0.1046, 0.4378, 0.977], ["C", "8f", 0.1151, 0.3427, 0.4444], ["C", "8f", 0.1551, 0.486, 0.4558], ["C", "8f", 0.2288, 0.3778, 0.9438], ["O", "4e", 0, 0.0128, 0.25], ["O", "8f", 0.0106, 0.2878, 0.4414], ["O", "8f", 0.1288, 0.1183, 0.9625], ["O", "8f", 0.1998, 0.3318, 0.8142], ["O", "8f", 0.236, 0.1645, 0.5795]], "relaxed_in": "r²SCAN+rVV10", "starting_structure": "a measured one from the Crystallography Open Database"}, "ground_state": {"method": "r²SCAN+rVV10", "program": "dft", "energy_above_hull_meV_per_atom": 137, "magnetic_order": "none"}, "notes_on_the_results": {"notes": ["Every transition is moved up by 0.92 eV, which makes the least direct gap 4.20 eV, as in HSE06. That is also its band gap, to within 0.02 eV.", "The transition across r²SCAN+rVV10's least direct gap, at the zone-boundary point k = (0, 1, 0), is weak: its Kane energy 2|p|²/m is 0.33 eV, as a mean over polarisations. The first transition at that point whose mean Kane energy is 1 eV or more lies 0.75 eV higher.", "Some polarisation reaches 1 per μm at 4.20 eV, and at 4.68 eV all of them do, a spread of 0.48 eV. The first polarisation lies at 36° from a and the last at 24° from c, 70° apart.", "Up to 11 eV, the mean ε₂, smoothed by 0.1 eV, has peaks of 3.4 at 5.0 eV, 3.5 at 5.5 eV, 1.8 at 7.1 eV and 1.7 at 7.9 eV.", "The onsets share the error of HSE06's gap. In our tests on crystals other than halides to which it gave 4 to 6 eV, HSE06 missed 14 measured band gaps by 0.4 eV on average, nearly always too narrow, and 28 edges of absorption by as much, either way."]}, "run_times": {"this_property": ["HSE06 single point with band energies (50 atoms, 12 k-points, bands at 5 k-points): 32 s on 16 vCPUs (AMD EPYC).", "r²SCAN+rVV10 single point with independent-particle optics (50 atoms, 36 k-points, 263 bands, k·p interpolation between the k-points): 57 s on 16 vCPUs (AMD EPYC).", "r²SCAN+rVV10 single point with independent-particle optics (50 atoms, 36 k-points, 1 k-point for the optics, 92 empty bands): 30 s on 16 vCPUs (AMD EPYC).", "Together these used 32 vCPU-minutes."]}}